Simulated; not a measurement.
{"formula": "YZnInTe3", "space_group": "Pnma", "property": "orbital make-up of the electronic states", "method": {"name": "r²SCAN+rVV10, with Löwdin's projections of the states", "program": "our DFT code", "known_error": "In our tests on 61 crystals, our DFT code and VASP agreed within 0.05 eV on a centre and 1 point on a share nine times in ten, but another choice of orbitals often changes a share by 10 to 60% of itself, and typically moves a centre by 0.1 eV, or by 0.3 for an early metal's d and 0.7 for a metal's p."}, "notes": ["Our DFT code projects the states on free atoms' orbitals, made orthogonal by Löwdin's method, and our own script averages over energy, so counts and shares are approximate.", "A shell's centre is the mean energy of the middle 80% of its filled states, over all its element's atoms, and its marks are the means around their 10% and 90% points. Its count includes its share of the bonds, so a formally empty shell has one too.", "In our tests against measurement (in arXiv:1505.05245 and arXiv:2007.11150), r²SCAN put the d states of Zn and Cd 1.6 to 3.2 eV too high.", "Energies are from the valence-band top, and states are counted down to −17 eV. A shell may have gaps between its marks, so its centre is a mean and needn't be a level. Weight in a distant band can pull a mark far out, and the centre too.", "The shares of the highest filled and the lowest empty state are means over any states that are degenerate with them. Those within 0.3 eV can differ, since a flatter band nearby can outweigh that state.", "The rest of the states lies in shells that aren't named, such as most elements' outer s, or in no orbital, as between the atoms. Most metals' empty p shells aren't projected on, so their neighbours' counts and shares take in part of that weight.", "The d shell of Y is wide enough to take in part of the neighbours' states, so its weight in the filled states can be too high.", "These states are calculated without spin–orbit coupling, which would split In 5p and Te 5p.", "The remaining notes are on the crystal's structure and ground state.", "Without spin–orbit coupling, a narrow gap in r²SCAN+rVV10 of a compound of Sb, Te, Hg or Tl can be too wide as well as too narrow."], "structure": {"cell": {"a": 11.464, "b": 4.308, "c": 14.998}, "sites": [["Y", "4c", 0.0162, 0.25, 0.2458], ["Zn", "4c", 0.2376, 0.25, 0.7157], ["In", "4c", 0.2739, 0.25, 0.0056], ["Te", "4c", 0.0469, 0.25, 0.6156], ["Te", "4c", 0.264, 0.25, 0.3264], ["Te", "4c", 0.4202, 0.25, 0.6086]], "relaxed_in": "r²SCAN+rVV10", "starting_structure": "a calculated one from the Open Quantum Materials Database"}, "values": {"filled_shells": {"Y 4d": {"electrons_per_atom": 1.9, "centre_eV": null, "lower_mark_eV": null, "upper_mark_eV": -1.2}, "Zn 3d": {"electrons_per_atom": 10.0, "centre_eV": -7.42, "lower_mark_eV": -7.5, "upper_mark_eV": -7.4}, "In 5s": {"electrons_per_atom": 1.9, "centre_eV": -3.49, "lower_mark_eV": -5.6, "upper_mark_eV": -0.7}, "In 5p": {"electrons_per_atom": 1.1, "centre_eV": null, "lower_mark_eV": null, "upper_mark_eV": -1.7}, "Te 5s": {"electrons_per_atom": 1.8, "centre_eV": -11.14, "lower_mark_eV": -11.7, "upper_mark_eV": -8.4}, "Te 5p": {"electrons_per_atom": 4.6, "centre_eV": -2.54, "lower_mark_eV": -4.8, "upper_mark_eV": -1.1}}, "shares_within_0.3_eV_of_the_valence_band_top_percent": {"Te 5p": 61, "In 5s": 27, "Y 4d": 5, "Te 5s": 2, "In 5p": 1, "the rest": 4}, "shares_within_0.3_eV_of_the_conduction_band_bottom_percent": {"Y 4d": 45, "In 5p": 25, "Te 5p": 12, "Te 5s": 1, "In 5s": 1, "the rest": 16}, "shares_of_the_highest_filled_state_percent": {"Te 5p": 67, "In 5s": 26, "Te 5s": 2, "Y 4d": 1, "the rest": 4}, "shares_of_the_lowest_empty_state_percent": {"In 5p": 37, "Y 4d": 31, "Te 5p": 12, "In 5s": 1, "the rest": 19}}, "ground_state": {"method": "r²SCAN+rVV10", "program": "our DFT code", "energy_above_hull_meV_per_atom": 36, "magnetic_order": "none"}, "notes_on_the_results": {"notes": ["Part of Y 4d lies far down, among the s bands, which pull its lower mark down to −9.5 eV, and can pull its centre too, which comes out at −3.11 eV, so neither is given as a value.", "Part of In 5p lies far down, among the s bands, which pull its lower mark down to −11.3 eV, and can pull its centre too, which comes out at −4.52 eV, so neither is given as a value."]}, "run_times": {"this_property": ["Our DFT code, r²SCAN+rVV10 single point with density of states (24 atoms, 54 k-points, 260-point k-mesh for the density of states): 98 s on 16 vCPUs (AMD EPYC)."]}}